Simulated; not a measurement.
{"formula": "TiAu", "space_group": "P4/mmm", "property": "surface energy and work function", "of": {"face": "(1 0 0)", "termination": "half a plane of Au, with Ti at 1.46 Å beneath it as cut"}, "method": {"name": "r²SCAN on a slab", "program": "dft", "known_error": "In our r²SCAN tests on four faces of Fe and Ni, work functions were 0.25 to 1.0 eV too low, and Fe's mean surface energy matched measurement; other magnets' are untested."}, "notes": ["The slab was started in the crystal's magnetic order, and no other was tried at the face.", "The surface stress is rough: in our test on one face of a metal, it went from 0.8 to 1.9 N/m with the mesh and the thickness.", "The moments are sizes, for each element's outermost atoms, however deep those lie. Each is within a sphere whose radius is about 0.4 of its atom's shortest bond, so a change in that bond at the face changes the value by that alone.", "The cut leaves half of one plane on each side, and a face that ends in a whole plane can have very different values.", "The cut breaks 34.7 Ti–Au (2.86 Å), 8.7 Au–Au (2.93 Å) and 8.7 Ti–Ti (2.93 Å) bonds per nm², for the two new faces together.", "The slab is bare and stoichiometric. A learned potential (PET-OMat) chose its cut and starting positions, from which r²SCAN relaxed it. A reconstruction may have been missed, and no other thickness was tried.", "The values leave out spin–orbit coupling.", "The remaining notes are on the crystal's structure and ground state.", "r²SCAN can give a metal moments that are too large, or that the real one lacks, and can choose the wrong order."], "caution": "The crystal's structure or ground state is in some doubt; see the notes after the results.", "values": {"surface_energy_J_per_m2": 1.76, "work_function_eV": 4.31, "tensile_surface_stress_averaged_over_directions_N_per_m": 0.8, "outer_atoms_move_out_from_slab_middle_A": {"Au": -0.01}, "moment_within_spheres_of_topmost_atoms_μB": {"Ti": 1.1}, "their_moment_within_spheres_in_the_crystal_μB": {"Ti": 0.8}}, "structure": {"cell": {"a": 2.93, "c": 3.938}, "sites": [["Ti", "1a", 0, 0, 0], ["Au", "1d", 0.5, 0.5, 0.5]], "relaxed_in": "r²SCAN", "starting_structure": "a calculated one from the Materials Project", "slab": {"atoms": 16, "thickness_A": 11.7, "surface_cell": {"a": 2.93, "b": 7.88, "gamma": 90.0}}}, "ground_state": {"method": "r²SCAN", "program": "dft", "energy_above_hull_meV_per_atom": 47, "magnetic_order": "antiferromagnetic"}, "notes_on_the_results": {"notes": ["Another cut of this face gives 1.82 J/m², as the mean of its two sides.", "The remaining notes are on the crystal's structure and ground state.", "The crystal's relaxation began in space group Pm-3m with 2 atoms in the primitive cell, and didn't keep that symmetry.", "The crystal lies 47 meV per atom above another structure of this formula, one from the Materials Project in space group Pmma.", "Against the structure on which the magnetic orders were first compared, the lowest one's relaxation strains the crystal by up to 19.0%."]}, "run_times": {"this_property": ["The learned potential PET-OMat, first guess at the structure, which DFT may not use (4 atoms): 7 s on 4 vCPUs (Intel Xeon).", "The learned potential PET-OMat, screening and relaxations of candidate slabs, 3 runs (at most 96 atoms): from 20 s (1 face) to 91 s (12 faces) on 16 vCPUs (AMD EPYC), summing to 2.5 min.", "r²SCAN relaxation in a fixed cell, 5 runs (spin-polarised, cell with vacuum): from 16 s (8 atoms, 169 k-points, 4 steps) to 51 s (20 atoms, 52 k-points, 4 steps) on 16 vCPUs (AMD EPYC), summing to 3.3 min.", "r²SCAN single point, 5 runs (spin-polarised): from 22 s (8 atoms, 1,710 k-points) to 65 s (20 atoms, 114 k-points, cell with vacuum) on 16 vCPUs (AMD EPYC), summing to 4.1 min.", "r²SCAN single point, 4 runs (spin-polarised): from 12 s (4 atoms, 3,249 k-points) to 35 s (4 atoms, 3,192 k-points) on 4 vCPUs (AMD EPYC), summing to 90 s.", "Together these used 2.7 vCPU-hours.", "These runs were for 5 cuts of its faces together."]}}